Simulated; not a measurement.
{"formula": "CaMg6Ni6", "space_group": "Immm", "property": "relaxed structure and formation energy", "method": {"name": "r²SCAN", "program": "dft", "known_error": "On alloys and other crystals with few anions or none in our tests, it missed measured formation enthalpies by 0.05 eV per atom and volumes by 1.5% on average. Its competing phases and elements may have used any of our builds. Put on one zero, their energies agreed within 0.13 meV per atom in nine of ten, but about one magnetic run in fifty ended in another state."}, "notes": ["A learned potential took the relaxation's first steps, and DFT finished it. No distortion of lower symmetry was looked for, except any that an order of spins or orbitals brings, so the crystal may be unstable against one.", "The hull is built from a list of measured and predicted phases of these elements, in the same method. Most of those were relaxed by a learned potential and then loosely by DFT, which in a few left the potential's cell as it was.", "In our tests the cohesive energies of 22 transition metals missed by 0.4 eV per atom on average, and a compound carries its elements' errors in proportion.", "The states at the Fermi level are averaged over about 0.1 eV.", "A label such as Mg1 counts that element's sites, in the structure's order.", "The formation energy is relative to fcc Ca, hcp Mg and ferromagnetic fcc Ni.", "Our list of phases has no other structure of this formula, so none was compared."], "structure": {"cell": {"a": 5.106, "b": 8.757, "c": 8.93}, "sites": [["Ca", "2a", 0, 0, 0], ["Mg", "4g", 0, 0.3323, 0], ["Mg", "4i", 0, 0, 0.3464], ["Mg", "4j", 0.5, 0, 0.187], ["Ni", "4h", 0, 0.2632, 0.5], ["Ni", "8k", 0.25, 0.25, 0.25]], "relaxed_in": "r²SCAN", "before_relaxation": {"source": "a calculated one from the Alexandria database", "space_group": "Immm", "cell": {"a": 5.142, "b": 8.843, "c": 9.023}, "sites": [["Ca", "2a", 0, 0, 0], ["Mg", "4g", 0, 0.3329, 0], ["Mg", "4i", 0, 0, 0.3464], ["Mg", "4j", 0.5, 0, 0.1867], ["Ni", "4h", 0, 0.2634, 0.5], ["Ni", "8k", 0.25, 0.25, 0.25]]}}, "values": {"formation_energy_eV_per_atom": -0.096, "energy_above_hull_meV_per_atom": 56, "cohesive_energy_eV_per_atom": 3.19, "band_gap_eV": 0.0, "states_at_fermi_level_per_eV_per_atom": 0.57, "unenhanced_sommerfeld_coefficient_mJ_per_K2_per_mol_of_atoms": 1.35, "density_g_per_cm3": 4.48, "volume_Å3_per_atom": 15.36, "magnetic_order": "none", "dimensions_of_bonding": 3, "is_polar": false, "nearest_neighbours_Å": {"Ni–Ni": 2.55, "Mg–Ni": 2.6, "Ca–Mg": 2.91}, "neighbours": {"Ca": "8 Mg (2 at 2.91, 4 at 3.05 and 2 at 3.09 Å) and 12 Ni (4 at 3.29 and 8 at 3.38 Å)", "Mg1": "6 Ni (4 at 2.67 and 2 at 2.69 Å), 1 Ca at 2.91 Å and 7 Mg (1 at 2.94, 2 at 3.16 and 4 at 3.25 Å)", "Mg2": "6 Ni at 2.68 Å, 7 Mg (1 at 2.74, 2 at 2.92 and 4 at 3.25 Å) and 1 Ca at 3.09 Å", "Mg3": "6 Ni (4 at 2.60 and 2 at 2.66 Å), 4 Mg (2 at 2.92 and 2 at 3.16 Å) and 2 Ca at 3.05 Å", "Ni1": "4 Ni at 2.57 Å, 6 Mg (2 at 2.66, 2 at 2.68 and 2 at 2.69 Å) and 2 Ca at 3.29 Å [distorted icosahedron]", "Ni2": "4 Ni (2 at 2.55 and 2 at 2.57 Å), 6 Mg (2 at 2.60, 2 at 2.67 and 2 at 2.68 Å) and 2 Ca at 3.38 Å [icosahedron]"}, "lowest_mixture_of_other_formulas": [{"formula": "MgNi2", "space_group": "P6_3/mmc", "share_of_atoms": 0.615, "formation_energy_eV_per_atom": -0.167, "structure_is_from": "the Materials Project"}, {"formula": "CaMg2", "space_group": "P6_3/mmc", "share_of_atoms": 0.231, "formation_energy_eV_per_atom": -0.131, "structure_is_from": "the Materials Project"}, {"formula": "Mg2Ni", "space_group": "P6_222", "share_of_atoms": 0.154, "formation_energy_eV_per_atom": -0.123, "structure_is_from": "the Materials Project"}], "energy_above_that_mixture_meV_per_atom": 56}, "notes_on_the_results": {"notes": ["The relaxed crystal is itself among the listed phases, one from Alexandria.", "No lower state came from starting with parallel or opposed spins."]}, "run_times": {"relaxation_and_ground_state": ["The learned potential PET-OMat, first guess at the structure, which DFT may not use (13 atoms): 9 s on 4 vCPUs (AMD EPYC).", "r²SCAN single point, 6 runs (13 atoms): from 14 s (160 k-points, light settings) to 29 s (160 k-points, spin-polarised, light settings) on 4 vCPUs (AMD EPYC), summing to 2.4 min.", "r²SCAN single point, 5 runs: from 9 s (13 atoms, 500 k-points) to 21 s (13 atoms, 160 k-points, spin-polarised, light settings) on 16 vCPUs (AMD EPYC), summing to 76 s.", "r²SCAN relaxation (13 atoms, 180 k-points, 5 steps): 10 s on 16 vCPUs (AMD EPYC).", "r²SCAN single point with band energies (13 atoms, 256 k-points, bands at 228 k-points): 15 s on 16 vCPUs (AMD EPYC).", "Together these used 37 vCPU-minutes."]}}